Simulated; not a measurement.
{"formula": "Ti5SiB2", "space_group": "I4/mcm", "property": "magnetic ground state among collinear orders", "method": {"name": "r²SCAN", "program": "dft", "known_error": "On metals with no moment on V to Ni or in an f shell in our tests, it told rightly whether a magnet has a net moment or is an antiferromagnet in 4 of 7, gave moments to 7 of 18 that have no magnetic order, and made weak magnets' moments several times too large. Its competing phases and elements may have used any of our builds. Put on one zero, their energies agreed within 0.13 meV per atom in nine of ten, but about one magnetic run in fifty ended in another state."}, "notes": ["The moments are spins alone, and a site's is that within a sphere whose radius is about 0.4 of its atom's shortest bond.", "A label such as Ti1 counts that element's sites, in the structure's order.", "r²SCAN can give a metal moments that are too large, or that the real one lacks, and can choose the wrong order."], "caution": "Some of these results are doubtful; see the notes after them.", "values": {"magnetic_order": "ferromagnetic", "kind_of_order_is_decided_in_this_method": true, "net_moment_μB_per_formula_unit": 4.14, "magnetisation_T": 0.45, "site_moments_μB": {"Ti1": 0.99, "Ti2": 0.44, "Si": -0.05, "B": -0.06}, "spin_polarisation_at_fermi_level_percent": -26, "list_of_orders": [{"order": "parallel spins", "energy_meV_per_magnetic_atom": 0}, {"order": "spins opposed in none of the Ti1–Ti2 pairs at 2.75 Å, none of the Ti2–Ti2 pairs at 2.94 Å, none at 3.21 Å and half of the Ti1–Ti1 pairs at 4.33 Å (0.5 to 1.0 μB on only 3/5 of the Ti)", "energy_meV_per_magnetic_atom": 73}, {"order": "spins opposed in none of the Ti1–Ti2 pairs at 2.75 Å, all of the Ti2–Ti2 pairs at 2.94 Å, none at 3.21 Å and none of the Ti1–Ti1 pairs at 4.33 Å (0.2 to 0.9 μB on Ti)", "energy_meV_per_magnetic_atom": 132}]}, "structure": {"cell": {"a": 6.122, "c": 11.467}, "sites": [["Ti", "4c", 0, 0, 0], ["Ti", "16l", 0.1723, 0.6723, 0.1358], ["Si", "4a", 0, 0, 0.25], ["B", "8h", 0.3917, 0.8917, 0]], "relaxed_in": "r²SCAN", "starting_structure": "a calculated one from the Open Quantum Materials Database"}, "ground_state": {"method": "r²SCAN", "program": "dft", "energy_above_hull_meV_per_atom": 45}, "notes_on_the_results": {"notes": ["By their coarse meshes of k-points, the list's energies can be several meV off.", "The polarisation is averaged over about 0.1 eV, and is negative since it favours the minority spin.", "This is the lowest state found from 17 collinear starts. The list's distances and energies, per magnetic atom, are from rougher runs with fewer k-points, on the structure relaxed from parallel spins. With the two compared states relaxed and with the full k-points, the best other state lies 64 meV per magnetic atom higher. Most of the moment lies outside the spheres of the atoms that count as magnetic, so these energies aren't couplings between those atoms' spins. The list leaves out further states, from +132 up. The atoms that count as magnetic here are 1/5 of the Ti."]}}